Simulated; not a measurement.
{"formula": "LaRh2Si2", "space_group": "I4/mmm", "property": "vacancy", "of": {"defect": "Rh vacancy", "charge": 0}, "method": {"name": "r²SCAN supercell, relaxed in a fixed cell", "program": "dft", "known_error": "In 25 pure metals the vacancy's energy was 0.3 eV from the measured one on average and up to 1.1 eV off; no alloy or metallic compound was checked, and of magnetic compounds only two oxides, whose O vacancies were 0.3 and 0.9 eV too high."}, "notes": ["It is in a supercell of 60 atoms that repeats every 10.4 Å.", "In the compound the chemical potential of Rh is at most its element's, and wherever it is lower, the vacancy costs less by as much."], "values": {"formation_energy_with_its_atom_put_in_its_element_eV": 2.77, "the_same_with_no_atom_moved_eV": 3.05, "element_as": "fcc Rh (space group Fm-3m)", "change_of_net_moment_muB": 0.0}, "structure": {"cell": {"a": 4.12, "c": 10.382}, "sites": [["La", "2a", 0, 0, 0], ["Rh", "4d", 0, 0.5, 0.25], ["Si", "4e", 0, 0, 0.3695]], "relaxed_in": "r²SCAN", "starting_structure": "a calculated one from the Materials Project"}, "ground_state": {"method": "r²SCAN", "program": "dft", "energy_above_hull_meV_per_atom": 0, "magnetic_order": "none"}, "notes_on_the_results": {"notes": ["Relaxing moves the nearest atoms: 4 Si by 0.18 Å inwards.", "A learned potential (PET-OMat) gave DFT its first guess, and found no other low minimum by pushing the atoms around this vacancy."]}, "run_times": {"this_property": ["The learned potential PET-OMat, relaxations of a supercell with a vacancy (59 atoms, 1 defect position): 24 s on 16 vCPUs (Intel Xeon).", "r²SCAN relaxation in a fixed cell, 2 runs (16 k-points): 29 s (60 atoms, 4 steps) and 39 s (59 atoms, 5 steps) on 16 vCPUs (AMD EPYC).", "r²SCAN single point, 4 runs (59 atoms): from 19 s (16 k-points) to 2.1 min (144 k-points) on 16 vCPUs (AMD EPYC), summing to 4.3 min.", "r²SCAN single point, 2 runs (5 atoms): 7 s (192 k-points) and 13 s (1,728 k-points) on 4 vCPUs (AMD EPYC).", "Together these used 94 vCPU-minutes.", "Its runs, timed or not, include those on the perfect crystal, but not any shared ones behind its element's energy."]}}